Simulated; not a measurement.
{"conductor": "Mo (bcc)", "grain_boundary": "asymmetric 52.2° boundary (3 -4 0)/(2 -11 10) (Σ75)", "guest": "H", "series": ["H at the asymmetric 52.2° boundary (3 -4 0)/(2 -11 10) (Σ75) of Mo (bcc)", "2.69 guests per nm² at the asymmetric 52.2° boundary (3 -4 0)/(2 -11 10) (Σ75) of Mo (bcc)"], "method_of_the_energies": "Plane-wave PAW DFT in our DFT code, at 0 K, without vibrations or spin–orbit coupling. The periodic cell has 302 atoms, and two boundaries about 16 Å apart, which an inversion makes alike. r²SCAN relaxed its atoms (to 0.015 eV/Å, on a coarser mesh, and without the program's test for saddles) and its third vector. The energies are single points on a mesh of 14 k-points in the whole zone, in a single layer along the normal, with a Gaussian smearing of 0.15 eV extrapolated to none, and with the search for lower electronic states on. Those in PBEsol and RPBE are on r²SCAN's structures, scaled evenly to each method's own bulk volume. The plane waves fade out smoothly around 540 eV in r²SCAN, 510 eV in PBEsol and 510 eV in RPBE. The segregation energy is the mean cost of moving a guest to the boundary from the perfect crystal, so a negative one favours the boundary. In the perfect crystal the guest has the lowest of 2 forms that r²SCAN relaxed, in holes that a learned potential proposed or in an atom's place. That cell is fixed, and has 144 sites and 64 k-points. Any of the host's atoms that are gained or lost count at the bulk's energy. The clean boundary has the same cutoffs and k-points.", "method_of_the_resistance": "Landauer transmission at zero bias between two semi-infinite perfect crystals, from plane-wave PAW DFT in our DFT code, in r²SCAN, PBEsol and LAK (the meta-GGA of Lebeda, Aschebrock and Kümmel), all on one structure. The junction's potential comes from a slab of 440 atoms, with about 15 Å or more of each crystal, k-points that span 38 Å or more, a Gaussian smearing of 0.1 eV and no search for lower electronic states. Each crystal's potential comes from a bulk run of its own. The plane waves fade out smoothly around 540 eV in r²SCAN, 510 eV in PBEsol and 570 eV in LAK. The conductance per area, G, is averaged over the electrons' energies at 300 K, with the atoms at rest, and is summed over 32 inequivalent k-points in r²SCAN, on a fixed mesh of 10×6. With G₁ and G₂ the perfect crystals' ballistic conductances, the specific resistance is 1/G − (1/G₁ + 1/G₂)/2, a formula that takes the arriving electrons' directions to be randomised. 1 fΩ m² is 10⁻¹⁵ Ω m². The junction is one boundary of the periodic cell, cut midway to the next on each side, and not relaxed again. The program's second, refined self-consistent run was left out.", "structure_found_by": "The clean boundary is the lowest that r²SCAN relaxed after a search on learned potentials. Each of its repeats was given 4 guests. 2 independent searches, and one more from their best, made 3,788 trials on the learned NEP89 and PET-MAD-XS, many with annealing, that varied the guests' places and the host's atoms. The learned PET-MAD ranked the best, and another learned potential annealed the lowest again. r²SCAN relaxed 11 candidates, and this is the lowest that ended soundly, as the relaxation's mesh ranked them. No larger repeat was tried, and the search kept the boundary to a layer about 10 Å thick. The host could rebuild, so the added resistance includes any change of the host's own form, and the segregation energy any gain that the clean boundary's search had missed.", "tests": "For three lone O and C atoms at such boundaries in Ru and Cu, finer meshes at the boundary changed the segregation energy by at most 0.025 eV (2.5%). A finer sum over k-points, with 15 Å of each crystal in place of 11, changed the added resistance by at most 3% of itself. Thicker grains weren't tested with a guest. Without one, grains about 1.7 times as thick changed the resistance by 7% in MoSi2, by 4% in Cu and by under 2% in seven other conductors. On 15 ordered grain boundaries in 11 conductors, 25 Å of each crystal in the slab changed the resistance by at most 0.5%. As a second code, SIESTA with TBtrans repeated 21 of our smaller general boundaries and faults in PBEsol, on the same structures and by the same formula. Of those, 9 had guests, and all were drawn at random. Our DFT code's whole resistance differed from SIESTA's by a median 0.9%, and by at most 19%.", "lab_check": "We found no usable measurement of what a known amount of an impurity adds to a boundary's resistance. On elemental metals' clean boundaries this method missed its lab check, as in earlier studies, since real polycrystals resisted up to several times as much. These energies haven't been compared with measurements.", "geometry": {"chosen": "At random, from the boundaries with unlike planes on the two sides that fit a small periodic cell, are turned by over 15° and lie over 10° from a symmetric one, leaving out those near Σ3 to Σ11. It stands for a general boundary, but isn't a draw from a real film's.", "lower grain": {"plane": "(3 -4 0)", "along_x": "[0 0 -1]"}, "upper grain": {"plane": "(2 -11 10)", "along_x": "[-1 -2 -2]"}, "disorientation_deg": 52.2, "that_smallest_equivalent_rotation's_axis_from_the_boundary's_normal_deg": 90, "sigma": 75, "largest_strain_of_either_grain_in_the_plane_percent": 0.0, "r²SCAN_lattice_constants_A": [3.151, 3.151, 3.151]}, "guests_per_nm2": 2.69, "segregation_energy_eV": {"r²SCAN": -0.88, "PBEsol": -0.91, "RPBE": -0.83}, "resistance": {"r²SCAN": {"specific_resistance_fOhm_m2": 0.969, "conductance_per_fOhm_m2": 0.55, "perfect_crystal's_ballistic_conductance_per_fOhm_m2": {"lower grain": 1.19, "upper grain": 1.17}, "percent_of_channels_reflected": {"lower grain": 53.7, "upper grain": 52.9}, "percent_that_must_reflect_for_want_of_a_channel_at_the_same_wavevector_of_this_cell": {"lower grain": 6.0, "upper grain": 4.0}, "change_in_the_resistance_on_every_other_k_point_percent": 0.2}, "PBEsol": {"specific_resistance_fOhm_m2": 0.931, "conductance_per_fOhm_m2": 0.5703, "perfect_crystal's_ballistic_conductance_per_fOhm_m2": {"lower grain": 1.22, "upper grain": 1.21}, "percent_of_channels_reflected": {"lower grain": 53.4, "upper grain": 52.7}, "percent_that_must_reflect_for_want_of_a_channel_at_the_same_wavevector_of_this_cell": {"lower grain": 5.0, "upper grain": 4.0}, "change_in_the_resistance_on_every_other_k_point_percent": 0.3}, "LAK": {"specific_resistance_fOhm_m2": 1.02, "conductance_per_fOhm_m2": 0.5257, "perfect_crystal's_ballistic_conductance_per_fOhm_m2": {"lower grain": 1.15, "upper grain": 1.13}, "percent_of_channels_reflected": {"lower grain": 54.1, "upper grain": 53.4}, "percent_that_must_reflect_for_want_of_a_channel_at_the_same_wavevector_of_this_cell": {"lower grain": 6.0, "upper grain": 4.0}, "change_in_the_resistance_on_every_other_k_point_percent": 0.3}}, "its_range_across_methods_as_percent_of_their_mean": 9.4, "resistivity_that_one_such_boundary_across_a_line_every_10_nm_would_add_uOhm_cm": {"r²SCAN": 9.69, "PBEsol": 9.31, "LAK": 10.2}, "the_clean_boundary": {"r²SCAN_energy_J_m2": 2.03, "specific_resistance_fOhm_m2": {"r²SCAN": 0.945, "PBEsol": 0.906, "LAK": 0.999}}, "added_resistance": {"fOhm_m2": {"r²SCAN": 0.025, "PBEsol": 0.025, "LAK": 0.024}, "as_percent_of_the_clean": {"r²SCAN": 2.6, "PBEsol": 2.7, "LAK": 2.4}, "agreement": "Every method has the resistance rise.", "fOhm_m2_on_every_other_k_point": {"r²SCAN": 0.029, "PBEsol": 0.028, "LAK": 0.028}}, "the_boundary": {"about": "In r²SCAN, against the perfect crystal with as many atoms. An atom is disturbed if its dozen or so nearest neighbours lie, as a root mean square, over 0.27 Å from their places on either side. Those counts, the distances and the holes are of the host's atoms alone. A guest's neighbours reach to 1.25 times its shortest bond to another element, allowing for the atoms' sizes.", "guests": [{"height_over_the_boundary's_plane_A": -0.4, "neighbours_A": [["Mo", 2.0], ["Mo", 2.02], ["Mo", 2.12], ["Mo", 2.16], ["Mo", 2.34], ["Mo", 2.39]], "Voronoi_volume_A3": 10.6, "Bader_charge_e": -0.48}, {"height_over_the_boundary's_plane_A": 1.2, "neighbours_A": [["Mo", 1.87], ["Mo", 1.98], ["Mo", 2.04], ["H", 2.05], ["Mo", 2.06]], "Voronoi_volume_A3": 10.0, "Bader_charge_e": -0.51}, {"height_over_the_boundary's_plane_A": 0.9, "neighbours_A": [["Mo", 1.98], ["Mo", 2.0], ["Mo", 2.04], ["Mo", 2.17], ["Mo", 2.47]], "Voronoi_volume_A3": 10.7, "Bader_charge_e": -0.46}, {"height_over_the_boundary's_plane_A": 0.9, "neighbours_A": [["Mo", 1.92], ["Mo", 1.93], ["Mo", 1.99], ["H", 2.05], ["Mo", 2.38]], "Voronoi_volume_A3": 9.9, "Bader_charge_e": -0.45}], "the_guest_in_the_bulk": {"sort": "an added atom", "neighbours_A": [["Mo", 1.83], ["Mo", 1.83], ["Mo", 1.83], ["Mo", 1.84]], "Voronoi_volume_A3": 8.8, "Bader_charge_e": -0.56}, "with_the_guests": {"repeat's_area_A2": 148.9, "excess_volume_A3_per_A2": 0.28, "disturbed_atoms_per_nm2": 31.6, "thickness_of_their_layer_A": 5.3, "change_in_pairs_within_3.8_A_per_nm2": {"Mo–Mo": -8.7}, "shortest_distances_A": {"Mo–Mo": {"here": 2.4, "in_the_bulk": 2.73}}, "roomiest_hole's_distance_to_its_atoms_A": {"here": 2.3, "in_the_bulk": 1.76}}, "clean": {"repeat's_area_A2": 148.9, "excess_volume_A3_per_A2": 0.23, "disturbed_atoms_per_nm2": 31.6, "thickness_of_their_layer_A": 5.2, "change_in_pairs_within_3.8_A_per_nm2": {"Mo–Mo": -7.4}, "shortest_distances_A": {"Mo–Mo": {"here": 2.39, "in_the_bulk": 2.73}}, "roomiest_hole's_distance_to_its_atoms_A": {"here": 2.23, "in_the_bulk": 1.76}}}, "structure": {"repeat_in_the_plane_A": [[9.4523, 0.0, 0.0], [-3.1508, 15.7539, 0.0]], "lower_crystal": {"fills_the_heights_below_A": -0.158, "vectors_A": [[-3.1508, 0.0, 0.0], [0.0, -15.7539, 0.0], [1.5754, -2.2055, 0.3151]], "atoms_A": [["Mo", 4.726, 7.877, 0.0]]}, "atoms_between_A": [["Mo", 4.727, 7.878, -0.003], ["Mo", -1.575, 7.877, 0.0], ["Mo", 1.575, 7.876, 0.003], ["Mo", 6.328, 5.669, 0.304], ["Mo", 3.179, 5.674, 0.304], ["Mo", 0.03, 5.67, 0.311], ["Mo", 1.613, 3.463, 0.614], ["Mo", 4.763, 3.462, 0.616], ["Mo", 7.914, 3.46, 0.62], ["Mo", 0.013, 1.251, 0.934], ["Mo", 3.17, 1.25, 0.936], ["Mo", 6.312, 1.251, 0.936], ["Mo", -1.594, 14.81, 1.268], ["Mo", 4.702, 14.809, 1.274], ["Mo", 1.553, 14.811, 1.282], ["Mo", 6.257, 12.622, 1.585], ["Mo", -0.044, 12.625, 1.587], ["Mo", 3.104, 12.614, 1.594], ["Mo", -1.621, 10.405, 1.886], ["Mo", 4.683, 10.411, 1.898], ["Mo", 1.536, 10.403, 1.904], ["Mo", 0.004, 8.18, 2.199], ["Mo", 6.287, 8.179, 2.203], ["Mo", 3.15, 8.18, 2.216], ["Mo", 7.92, 5.979, 2.523], ["Mo", 4.764, 5.988, 2.526], ["Mo", 1.617, 5.976, 2.534], ["Mo", 3.21, 3.802, 2.805], ["Mo", 6.362, 3.801, 2.81], ["Mo", 0.059, 3.794, 2.809], ["Mo", 1.619, 1.563, 3.101], ["Mo", 4.769, 1.563, 3.122], ["Mo", 7.905, 1.555, 3.122], ["Mo", 6.253, 15.111, 3.498], ["Mo", 3.095, 15.105, 3.518], ["Mo", -0.04, 15.106, 3.527], ["Mo", -1.656, 12.95, 3.796], ["Mo", 4.643, 12.96, 3.806], ["Mo", 1.488, 12.962, 3.822], ["Mo", -0.088, 10.757, 4.055], ["Mo", 6.209, 10.751, 4.066], ["Mo", 3.065, 10.726, 4.087], ["Mo", -1.608, 8.476, 4.34], ["Mo", 1.602, 8.461, 4.401], ["Mo", 4.698, 8.493, 4.41], ["Mo", 6.392, 6.259, 4.776], ["Mo", 3.235, 6.275, 4.79], ["Mo", 0.09, 6.246, 4.794], ["Mo", 4.862, 4.125, 5.012], ["Mo", 8.016, 4.106, 5.029], ["Mo", 1.71, 4.102, 5.036], ["Mo", 0.133, 1.884, 5.178], ["Mo", 3.281, 1.899, 5.196], ["Mo", 6.408, 1.895, 5.217], ["Mo", -1.736, 15.411, 5.74], ["Mo", 4.546, 15.385, 5.826], ["Mo", 1.401, 15.403, 5.945], ["Mo", 2.906, 13.203, 6.08], ["Mo", 6.108, 13.323, 6.109], ["Mo", -0.235, 13.264, 6.143], ["Mo", 1.382, 11.021, 6.21], ["Mo", -1.783, 11.08, 6.214], ["Mo", 4.553, 11.107, 6.217], ["Mo", -0.103, 8.787, 6.317], ["Mo", 6.249, 8.772, 6.437], ["Mo", 3.161, 8.781, 6.599], ["Mo", 4.923, 6.581, 7.037], ["Mo", 8.091, 6.575, 7.167], ["Mo", 8.21, 1.906, 7.234], ["Mo", 3.463, 4.296, 7.235], ["Mo", 1.797, 6.387, 7.251], ["Mo", 0.28, 4.18, 7.269], ["Mo", 6.641, 4.387, 7.283], ["Mo", 1.974, 1.909, 7.284], ["H", 2.832, 14.741, 7.356], ["Mo", 5.118, 2.202, 7.36], ["Mo", 1.078, 8.87, 8.404], ["Mo", -1.616, 9.488, 8.449], ["Mo", 2.65, 11.067, 8.467], ["Mo", 5.219, 10.181, 8.475], ["Mo", -0.048, 11.709, 8.515], ["Mo", 6.785, 12.408, 8.518], ["Mo", 4.207, 13.248, 8.519], ["H", 7.3, 7.575, 8.604], ["Mo", 1.477, 13.929, 8.609], ["Mo", -1.153, 14.711, 8.613], ["H", 2.599, 7.539, 8.653], ["Mo", 5.691, 15.427, 8.761], ["H", 5.342, 7.062, 8.907], ["Mo", 6.167, 0.365, 9.004], ["Mo", 3.463, 1.052, 9.242], ["Mo", 0.709, 1.945, 9.422], ["Mo", 7.569, 2.747, 9.468], ["Mo", 2.29, 4.12, 9.57], ["Mo", 4.947, 3.415, 9.585], ["Mo", -0.312, 4.948, 9.679], ["Mo", 6.536, 5.632, 9.744], ["Mo", 3.912, 6.28, 9.828], ["Mo", 1.384, 6.999, 10.143], ["Mo", -1.183, 7.756, 10.26], ["Mo", 5.617, 8.51, 10.346], ["Mo", 3.056, 9.267, 10.462], ["Mo", 0.435, 10.048, 10.613], ["Mo", 7.263, 10.757, 10.663], ["Mo", 4.639, 11.503, 10.695], ["Mo", 2.008, 12.253, 10.775], ["Mo", -0.64, 12.972, 10.825], ["Mo", 6.192, 13.707, 10.892], ["Mo", 3.556, 14.429, 10.999], ["Mo", 0.893, 15.122, 11.127], ["Mo", 1.391, 0.105, 11.265], ["Mo", 8.195, 0.841, 11.375], ["Mo", 5.568, 1.572, 11.487], ["Mo", 2.921, 2.305, 11.621], ["Mo", 0.286, 3.067, 11.738], ["Mo", 7.11, 3.804, 11.819], ["Mo", 4.476, 4.54, 11.898], ["Mo", 1.87, 5.245, 12.038], ["Mo", -0.745, 5.986, 12.164], ["Mo", 6.099, 6.718, 12.251], ["Mo", 3.49, 7.46, 12.369], ["Mo", 0.885, 8.206, 12.517], ["Mo", -1.73, 8.955, 12.617], ["Mo", 5.122, 9.687, 12.702], ["Mo", 2.52, 10.435, 12.801], ["Mo", -0.121, 11.188, 12.908], ["Mo", 6.698, 11.926, 12.988], ["Mo", 4.078, 12.649, 13.07], ["Mo", 1.442, 13.377, 13.169], ["Mo", -1.2, 14.115, 13.267], ["Mo", 5.613, 14.836, 13.371], ["Mo", 2.973, 15.56, 13.478], ["Mo", 3.492, 0.539, 13.591], ["Mo", 0.846, 1.268, 13.703], ["Mo", 7.661, 2.0, 13.809], ["Mo", 5.038, 2.737, 13.918], ["Mo", 2.413, 3.472, 14.022], ["Mo", -0.22, 4.208, 14.131], ["Mo", 6.605, 4.944, 14.234], ["Mo", 4.0, 5.681, 14.336], ["Mo", 1.389, 6.418, 14.46], ["Mo", -1.234, 7.156, 14.569], ["Mo", 5.604, 7.901, 14.673], ["Mo", 3.003, 8.643, 14.781], ["Mo", 0.383, 9.387, 14.896], ["Mo", 7.205, 10.126, 15.0], ["Mo", 4.588, 10.865, 15.1], ["Mo", 1.968, 11.599, 15.2], ["Mo", -0.663, 12.333, 15.301], ["Mo", 6.157, 13.066, 15.4], ["Mo", 3.524, 13.796, 15.504], ["Mo", 0.89, 14.523, 15.608], ["Mo", -1.748, 15.251, 15.714]], "upper_crystal": {"fills_the_heights_above_A": 15.767, "vectors_A": [[-9.4523, 0.0, 0.0], [3.1508, -15.7539, 0.0], [-2.6256, 0.7352, 0.105]], "atoms_A": [["Mo", 1.402, -0.503, 15.714]]}}, "run_times": ["search for the boundary's low forms, on the learned potentials NEP89, PET-MAD-XS and PET-MAD, 3 runs: 4,694 to 4,745 s each on 32 vCPUs (AMD EPYC, Intel Xeon).", "anneals by molecular dynamics, and relaxations with a learned potential, and not DFT (302 atoms): 663 s on one shared H100.", "r²SCAN relaxation of a form of the boundary, in our DFT code, 11 runs (302 atoms): 21 to 49 s each on one H200.", "r²SCAN single points of the grains' perfect crystals, in our DFT code, 2 runs (1 atoms): 7 to 11 s each on one H200.", "r²SCAN relaxation of the clean boundary, in our DFT code (294 atoms): 13 s on one H200.", "relaxations of the guest in the perfect crystal's holes, on the learned potential PET-MAD (145 atoms): 51 s on 32 vCPUs (Intel Xeon).", "r²SCAN relaxation of the guest in the perfect crystal, in our DFT code, 2 runs (144 to 145 atoms): 21 to 32 s each on one H200.", "r²SCAN single point of the perfect supercell, in our DFT code, 2 runs (144 atoms): 8 to 79 s each on one H200.", "r²SCAN single point of the guest in the perfect crystal, in our DFT code (145 atoms): 84 s on one H200.", "PBEsol relaxation of the bulk, in our DFT code (1 atoms): 7 s on 16 vCPUs (AMD EPYC).", "PBEsol single point of the guest in the perfect crystal, in our DFT code (145 atoms): 65 s on one H200.", "PBEsol single point of the perfect supercell, in our DFT code (144 atoms): 38 s on one H200.", "RPBE relaxation of the bulk, in our DFT code (1 atoms): 9 s on 16 vCPUs (AMD EPYC).", "RPBE single point of the guest in the perfect crystal, in our DFT code (145 atoms): 60 s on one H200.", "RPBE single point of the perfect supercell, in our DFT code (144 atoms): 38 s on one H200.", "r²SCAN single point of the bicrystal with its guests, in our DFT code (302 atoms): 159 s on one H200.", "PBEsol single point of the bicrystal with its guests, in our DFT code (302 atoms): 87 s on one H200.", "PBEsol single points of the grains' perfect crystals, in our DFT code (1 atoms): 12 s on one H200.", "RPBE single point of the bicrystal with its guests, in our DFT code (302 atoms): 89 s on one H200.", "RPBE single points of the grains' perfect crystals, in our DFT code (1 atoms): 12 s on one H200.", "r²SCAN single point of the bicrystal, in our DFT code (294 atoms): 154 s on one H200.", "PBEsol single point of the bicrystal, in our DFT code (294 atoms): 83 s on one H200.", "RPBE single point of the bicrystal, in our DFT code (294 atoms): 97 s on one H100.", "r²SCAN transmission in our DFT code, 2 runs (436 to 440 atoms): 521 to 523 s each on one H200.", "PBEsol transmission in our DFT code, 2 runs (436 to 440 atoms): 451 to 459 s each on one H200.", "LAK transmission in our DFT code, 2 runs (436 to 440 atoms): 591 to 1,042 s each on one H200.", "r²SCAN relaxation of the boundary with its guests taken out again, in our DFT code (294 atoms): 25 s on one H200."]}